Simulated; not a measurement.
{"material": "amorphous Ta₀.₉Sr₀.₁O₂.₃₅ on 4H-SiC", "family": "amorphous insulators on GaN and silicon carbide", "design": {"channel": "4H-SiC", "host": "Ta", "guest": "Sr", "share": 0.1, "nitrogen": 0}, "what": "one cell of amorphous Ta₀.₉Sr₀.₁O₂.₃₅", "formula": "Sr3Ta26O68", "method": "Quenched from the melt with the learned potential PET-MAD, which also gave the vibrations, and relaxed with its cell in r²SCAN (our DFT code). The gap with vibrations is from one snapshot, so its difference from the gap at rest is noisy. A gap is at Γ. It passes over one filled level for every 20 anions, and up to as many empty ones that are spread over fewer than ten atoms. The optical permittivity is from r²SCAN in VASP.", "check_against_measurements": {"summary": "Barriers for holes were compared with 18 photoemission values from three groups, mostly of simple oxides on GaN. A change of insulator within one group's values was 0.63 eV off, against 1.03 eV for predicting no change, but among the metal oxides alone it was hardly better than predicting no change. Barriers for electrons failed the same check (1.6 eV off, no better than no change), and oxynitrides, the interface's own dipole and the other properties are unchecked.", "properties": {"barrier for holes": {"bar": "missed, with an error in a change of 0.63 eV, where 0.5 was allowed and predicting no change gives 1.03", "least_change_taken_as_resolved": "0.65 eV"}}, "failed": {"barrier for electrons": "an error in a change of 1.63 eV, against a bar of 0.50 and 1.60 for predicting no change"}}, "known_limit": "Against 12 measured cases on GaN and SiC, ten of this method's conduction edges were within about 0.8 eV, as often high as low. MgO's was about 3 eV too low, and that of an oxide of Al and Ti 1.5 eV too high. So a change in the barrier for electrons between insulators was no better than predicting none.", "caveats": ["By our own rule, a cell is partly crystallised if its cations' strongest Bragg peak is over half a perfect crystal's. Glassy ones have 0.15 to 0.4 of it, and some lie between.", "The hybrid's gaps of these glasses can miss those of real films by about 2 eV either way. Silica's is 9.9 eV against a measured 8.9 (Afanas'ev and Stesmans, 2000), and MgO's barriers on GaN are 2.3 eV for holes and 0.1 for electrons, against a measured 1.2 and 2.8 (Supardan and colleagues, 2019)."], "quench_ps": 14.4, "partly_crystallised": false, "density_g_cm3": 7.219, "optical_permittivity_zz": 4.231, "gap_ev": {"r2scan": 4.007, "hse06": 5.076, "dielectric_dependent_pbe0": 5.716, "dielectric_dependent_pbe0_with_vibrations": 5.606}, "cations": {"Sr": {"anions_around": 6.667, "median_bond_angstrom": 2.665}, "Ta": {"anions_around": 5.577, "median_bond_angstrom": 1.942}}, "largest_force_left_ev_angstrom": 0.057, "structure_from_learned_potential": {"lattice_angstrom": [[11.207, 0.0, 0.0], [0.0, 11.207, 0.0], [0.0, 0.0, 11.207]], "sites_fractional": [["O", 0.4445, 0.8418, 0.9971], ["O", 0.6915, 0.0645, 0.0971], ["O", 0.921, 0.2036, 0.7098], ["O", 0.6936, 0.1581, 0.7272], ["Ta", 0.7809, 0.2634, 0.6094], ["O", 0.0987, 0.9119, 0.7435], ["O", 0.9628, 0.6275, 0.0935], ["Ta", 0.1936, 0.02, 0.6657], ["Ta", 0.8381, 0.7992, 0.5841], ["O", 0.91, 0.9065, 0.1807], ["O", 0.1717, 0.5458, 0.1682], ["Ta", 0.1429, 0.1086, 0.3971], ["O", 0.8982, 0.2785, 0.4855], ["O", 0.5692, 0.6268, 0.9507], ["O", 0.2913, 0.4389, 0.5951], ["Sr", 0.5637, 0.4965, 0.3788], ["O", 0.9259, 0.0981, 0.041], ["O", 0.6643, 0.613, 0.221], ["Ta", 0.8994, 0.9164, 0.0131], ["O", 0.9606, 0.4218, 0.1673], ["O", 0.0726, 0.415, 0.6775], ["O", 0.9923, 0.3654, 0.9285], ["Ta", 0.7987, 0.1873, 0.0961], ["O", 0.3554, 0.6105, 0.0423], ["Ta", 0.3404, 0.149, 0.883], ["Ta", 0.9439, 0.3539, 0.3445], ["O", 0.7369, 0.6187, 0.7958], ["O", 0.7594, 0.6426, 0.5616], ["Ta", 0.6936, 0.5191, 0.6581], ["O", 0.2485, 0.0963, 0.0028], ["O", 0.4996, 0.757, 0.7799], ["O", 0.6171, 0.8645, 0.1763], ["O", 0.2485, 0.9342, 0.5416], ["Sr", 0.4316, 0.8038, 0.5654], ["Ta", 0.0593, 0.494, 0.0311], ["Ta", 0.078, 0.7446, 0.804], ["O", 0.0236, 0.9897, 0.3804], ["O", 0.4681, 0.2793, 0.6062], ["Ta", 0.3902, 0.6898, 0.8968], ["O", 0.5597, 0.7261, 0.4051], ["O", 0.1349, 0.6533, 0.67], ["Ta", 0.4225, 0.4168, 0.7067], ["Ta", 0.0369, 0.2922, 0.7827], ["Ta", 0.3671, 0.15, 0.2483], ["Ta", 0.9608, 0.8372, 0.3345], ["O", 0.6973, 0.8297, 0.7031], ["O", 0.0952, 0.7557, 0.2782], ["O", 0.2104, 0.4132, 0.0035], ["O", 0.4372, 0.023, 0.1641], ["O", 0.8384, 0.2381, 0.248], ["O", 0.7618, 0.5182, 0.0348], ["O", 0.3301, 0.2886, 0.1693], ["O", 0.0376, 0.8447, 0.965], ["O", 0.9264, 0.7549, 0.7281], ["O", 0.4864, 0.1062, 0.9537], ["Ta", 0.239, 0.6519, 0.2946], ["Ta", 0.627, 0.4483, 0.965], ["O", 0.8064, 0.4012, 0.7146], ["O", 0.2448, 0.636, 0.4627], ["Ta", 0.1512, 0.5233, 0.5635], ["O", 0.5869, 0.4275, 0.7996], ["O", 0.8152, 0.4665, 0.3295], ["O", 0.7804, 0.7986, 0.9792], ["O", 0.7141, 0.2994, 0.9994], ["O", 0.3183, 0.1605, 0.4186], ["O", 0.3387, 0.036, 0.7559], ["O", 0.1208, 0.1371, 0.5643], ["O", 0.7817, 0.8545, 0.413], ["O", 0.8615, 0.9955, 0.8588], ["O", 0.85, 0.7049, 0.2778], ["O", 0.5259, 0.5348, 0.6125], ["O", 0.3314, 0.7709, 0.2492], ["O", 0.3628, 0.5171, 0.2758], ["O", 0.6309, 0.9376, 0.8834], ["O", 0.2233, 0.0487, 0.2548], ["O", 0.165, 0.1868, 0.793], ["Ta", 0.6742, 0.7667, 0.2974], ["Ta", 0.5118, 0.1594, 0.493], ["O", 0.4985, 0.4211, 0.0641], ["O", 0.0696, 0.6018, 0.8991], ["O", 0.6777, 0.172, 0.5026], ["Ta", 0.3312, 0.4587, 0.1163], ["O", 0.8367, 0.9697, 0.6165], ["Ta", 0.6572, 0.7487, 0.8615], ["Ta", 0.7389, 0.0004, 0.7534], ["O", 0.3728, 0.3119, 0.8318], ["Sr", 0.2354, 0.8978, 0.0916], ["O", 0.5147, 0.1987, 0.3234], ["O", 0.4987, 0.0058, 0.5354], ["O", 0.247, 0.77, 0.8654], ["O", 0.9796, 0.772, 0.4945], ["Ta", 0.836, 0.5605, 0.1821], ["O", 0.0811, 0.243, 0.3252], ["O", 0.0553, 0.4692, 0.4317], ["O", 0.6896, 0.395, 0.535], ["Ta", 0.5468, 0.9663, 0.0451], ["O", 0.3657, 0.5532, 0.7997]]}, "structure_after_r2scan": {"lattice_angstrom": [[11.473, 0.129, -0.528], [0.129, 11.117, 0.042], [-0.528, 0.042, 10.946]], "sites_fractional": [["O", 0.4318, 0.8532, 0.9889], ["O", 0.7055, 0.0455, 0.087], ["O", 0.9227, 0.2035, 0.7185], ["O", 0.6941, 0.1764, 0.7218], ["Ta", 0.7839, 0.2669, 0.604], ["O", 0.088, 0.9162, 0.7318], ["O", 0.9592, 0.6222, 0.0974], ["Ta", 0.1892, 0.0252, 0.6808], ["Ta", 0.8234, 0.8144, 0.5768], ["O", 0.9065, 0.9006, 0.1732], ["O", 0.1777, 0.5558, 0.1687], ["Ta", 0.1703, 0.0816, 0.4089], ["O", 0.903, 0.276, 0.4906], ["O", 0.5658, 0.6305, 0.947], ["O", 0.2874, 0.4241, 0.5922], ["Sr", 0.581, 0.425, 0.3197], ["O", 0.9263, 0.0961, 0.0237], ["O", 0.6684, 0.5965, 0.2183], ["Ta", 0.8924, 0.916, 0.9991], ["O", 0.976, 0.4154, 0.1767], ["O", 0.0815, 0.4089, 0.689], ["O", 0.9914, 0.3633, 0.9354], ["Ta", 0.8038, 0.1733, 0.0931], ["O", 0.3587, 0.6232, 0.0407], ["Ta", 0.3452, 0.1653, 0.8941], ["Ta", 0.959, 0.33, 0.3457], ["O", 0.7257, 0.6135, 0.7891], ["O", 0.7593, 0.6497, 0.5437], ["Ta", 0.697, 0.5286, 0.6365], ["O", 0.2898, 0.1373, 0.0456], ["O", 0.4845, 0.7618, 0.7703], ["O", 0.6218, 0.8462, 0.1568], ["O", 0.2466, 0.954, 0.542], ["Sr", 0.4385, 0.8148, 0.5489], ["Ta", 0.0569, 0.4962, 0.038], ["Ta", 0.0673, 0.7458, 0.8016], ["O", 0.0453, 0.979, 0.3729], ["O", 0.4804, 0.2899, 0.5946], ["Ta", 0.3867, 0.6993, 0.8901], ["O", 0.5607, 0.7456, 0.3946], ["O", 0.1126, 0.6494, 0.6692], ["Ta", 0.4289, 0.4266, 0.7011], ["Ta", 0.0396, 0.2902, 0.794], ["Ta", 0.3642, 0.15, 0.2318], ["Ta", 0.9598, 0.8323, 0.3344], ["O", 0.6802, 0.8231, 0.6885], ["O", 0.0855, 0.7373, 0.2968], ["O", 0.2105, 0.4212, 0.0018], ["O", 0.4582, 0.024, 0.1694], ["O", 0.8633, 0.2081, 0.2505], ["O", 0.7643, 0.5162, 0.0288], ["O", 0.3315, 0.3139, 0.1994], ["O", 0.033, 0.8503, 0.9581], ["O", 0.912, 0.7656, 0.7296], ["O", 0.496, 0.1195, 0.9562], ["Ta", 0.2419, 0.6534, 0.3119], ["Ta", 0.618, 0.4528, 0.9771], ["O", 0.8088, 0.4086, 0.7074], ["O", 0.2448, 0.6328, 0.4825], ["Ta", 0.1482, 0.5164, 0.5706], ["O", 0.5821, 0.4152, 0.8139], ["O", 0.8174, 0.4357, 0.313], ["O", 0.7772, 0.7929, 0.9676], ["O", 0.7047, 0.2991, 0.0255], ["O", 0.3472, 0.1303, 0.4201], ["O", 0.334, 0.0334, 0.7823], ["O", 0.1305, 0.1467, 0.5704], ["O", 0.7791, 0.8609, 0.3958], ["O", 0.8204, 0.9894, 0.8483], ["O", 0.8522, 0.6921, 0.2872], ["O", 0.5275, 0.539, 0.616], ["O", 0.3133, 0.7888, 0.28], ["O", 0.3724, 0.537, 0.2841], ["O", 0.6077, 0.9349, 0.8715], ["O", 0.2281, 0.0488, 0.2483], ["O", 0.1635, 0.1734, 0.8171], ["Ta", 0.6741, 0.7531, 0.2931], ["Ta", 0.5165, 0.1613, 0.4985], ["O", 0.4966, 0.4269, 0.0796], ["O", 0.0608, 0.6068, 0.9028], ["O", 0.6784, 0.1796, 0.4868], ["Ta", 0.3317, 0.4723, 0.1199], ["O", 0.799, 0.9808, 0.6092], ["Ta", 0.6503, 0.7473, 0.8494], ["Ta", 0.6905, 0.0076, 0.7325], ["O", 0.3752, 0.3131, 0.822], ["Sr", 0.2423, 0.8985, 0.0856], ["O", 0.5106, 0.2051, 0.3218], ["O", 0.5381, 0.018, 0.5944], ["O", 0.2379, 0.7717, 0.8592], ["O", 0.9693, 0.7955, 0.5076], ["Ta", 0.841, 0.5504, 0.1857], ["O", 0.0983, 0.2291, 0.3457], ["O", 0.0524, 0.4657, 0.4342], ["O", 0.6879, 0.4006, 0.517], ["Ta", 0.5484, 0.9655, 0.0407], ["O", 0.3651, 0.5576, 0.7896]]}, "run_times": ["r²SCAN and HSE06 on the channel's crystal in our DFT code (8 atoms): 8 s on 16 vCPUs (Intel Xeon).", "melt, quench and vibrations of the glass with PET-MAD, 6 runs (97 atoms): 2,061 to 2,220 s each on 4 vCPUs (AMD EPYC).", "r²SCAN relaxation of the glass in our DFT code, 6 runs (97 atoms): 237 to 556 s each on 16 vCPUs (AMD EPYC, Intel Xeon).", "levels of the glass in our DFT code, once with HSE06 and twice with dielectric-dependent PBE0, 6 runs (97 atoms): 220 to 418 s each on 16 vCPUs (AMD EPYC, Intel Xeon).", "melt and quench of the insulator on the channel with PET-MAD, 10 runs (277 atoms): 1,238 to 3,341 s each on 16 vCPUs (AMD EPYC).", "r²SCAN relaxation of the stack in our DFT code, 10 runs (373 atoms): 263 to 533 s each on 16 vCPUs (AMD EPYC, Intel Xeon)."]}